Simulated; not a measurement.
{"subject": "Segregation of S in place of Si to the coincidence interface of tetragonal MoSi2(110) with bcc Ta(110)", "series": ["Guests in place of Si at the coincidence interface of tetragonal MoSi2(110) with bcc Ta(110), in which the guest changes", "S in place of Si at the interfaces of MoSi2 (C11b), in which the other material or the faces that meet changes"], "method": "Plane-wave PAW r²SCAN, at a cutoff of 450 eV, with no spin–orbit coupling, zero-point energy or entropy. The periodic cell has 164 sites and one guest for every 1.06 nm² of the interface, 9.1 Å from its images. Its size is fixed, and its second interface, whose atoms are held, is 13.6 Å away across the MoSi2. The learned potential PET-MAD proposed forms at the interface from 39 starts. r²SCAN relaxed 6 of those forms, mostly the likeliest to be lowest. The perfect crystal, in a cell of 81 sites, was searched likewise. Throughout, the perfect crystal included, the guest replaces one Si atom. It may prefer another sort of site, which isn't compared here. A guest beside a vacancy wasn't tried, and a large one may lie lower there. Nor was it tried on the sites of the Ta or inside that, where it may lie lower. Relaxations ran to 0.015 eV/Å, looser than the program's default, on 4 k-points with a Gaussian smearing of 0.25 eV. Each energy is a single point on 22 k-points, at a smearing of 0.15 eV, with a search for lower electronic states, extrapolated to no smearing. In those the program solves a few k-points and interpolates to the rest, which isn't its default, and the search's trials take a coarser mesh. The other cells' meshes are about as dense. The other methods are such single points on r²SCAN's lowest structures, scaled to their own volume of MoSi2: PBEsol (300 eV, lengths × 0.9978) and RPBE (300 eV, lengths × 1.0101). Neighbours are an element's atoms up to 1.25 times as far as its nearest. A segregation energy is a form's energy less that of the guest's lowest form in the perfect crystal, so a negative one means that the interface binds it. The perfect crystal's lowest form was also relaxed in r²SCAN in a cell of 432 sites. That changes its lowest energy by -0.15 eV in r²SCAN, -0.11 eV in PBEsol and -0.08 eV in RPBE, and the segregation energies count from there. Whether the guest would dissolve or precipitate isn't tested.", "known_errors": "In our tests on 6 cases at interfaces, twice the area moved the lowest segregation energy by 0.04 eV on average (8% of the mean size, and at most 0.11 eV), and the change in the work of separation by 0.07 eV on average (8% of the mean size, and at most 0.18 eV). Harder searches on other potentials found a form over 0.05 eV lower, in the bulk or at the interface, in none of 20 random cases, and on the faces in 4 of 20. None of those tests had a compound wire or SiO2. In MoSi2 and WSi2 a defect's energy can converge slowly with the cell's size. So a weak binding's sign may differ at a lower coverage. ", "lab_check": "Too few measurements could be compared to pass or fail our segregation energies at interfaces. Against the only one, a loosely measured enthalpy at Al's interface with Al₂O₃, r²SCAN bound the guest too weakly, by 57% of the measured size.", "clean_interface": {"method": "r²SCAN", "surface_cells_of_wire_and_partner": [3, 7], "angle_between_their_shortest_lattice_vectors_deg": 24.7, "wire_strain_percent": 0, "partner_principal_strains_percent": [1.4, -3.1], "wire_thickness_A": 13.6, "partner_thickness_A": 9.4, "wire_atoms_in_a_full_layer": 18, "wire_atoms_added_at_the_interface": 0, "wires_outer_layers": [{"atoms": 18, "spacing_from_the_partners_first_layer_A": 2.33}], "pairs_across_the_interface": {"Mo-Ta": {"shortest_A": 2.72, "within_3.89_A": {"pairs_per_nm2": 18.8, "mean_A": 3.07}}, "Si-Ta": {"shortest_A": 2.63, "within_3.37_A": {"pairs_per_nm2": 26.4, "mean_A": 2.77}}}, "work_of_separation_J_m2": 4.39, "work_of_parting_one_layer_within_the_wire_J_m2": 3.89, "found_by": "learned potentials' searches over translations and the number of the wire's formula units, with the lowest forms relaxed in r²SCAN. The orientation and termination were chosen, and the interface was kept sharp."}, "in_the_perfect_crystal": [{"form": "in place of Si", "r²SCAN": {"site_without_the_guest": {"neighbours": "9 Si at a mean 2.88 Å and 5 Mo at a mean 2.60 Å", "Voronoi_volume_A3": 13.4}, "guest_to_neighbours_A": {"Mo": [2.54, 2.54, 2.54, 2.54, 2.64], "Si": [2.62, 2.72, 2.72, 2.72, 2.72, 3.22, 3.22, 3.22, 3.22]}, "guest_Voronoi_volume_A3": 13.6, "largest_move_of_the_host_A": 0.09, "guest_Bader_charge_e": -0.89}}], "at_the_interface": [{"form": "in place of Si, 1.2 Å from the plane", "such_places_per_nm2": 3.77, "r²SCAN": {"site_without_the_guest": {"neighbours": "4 Si at a mean 2.61 Å, 4 Mo at a mean 2.61 Å and 2 Ta at a mean 2.69 Å", "Voronoi_volume_A3": 13.7}, "guest_to_neighbours_A": {"Mo": [2.51, 2.56, 2.61, 2.72], "Ta": [2.53, 2.65], "Si": [2.54, 2.67, 2.82, 2.85]}, "guest_Voronoi_volume_A3": 14.0, "largest_move_of_the_host_A": 0.09, "guest_Bader_charge_e": -1.06, "segregation_energy_eV": -1.07}}, {"form": "in place of Si, 1.1 Å from the plane", "such_places_per_nm2": 3.77, "r²SCAN": {"site_without_the_guest": {"neighbours": "4 Si at a mean 2.63 Å, 4 Mo at a mean 2.63 Å and 3 Ta at a mean 2.85 Å", "Voronoi_volume_A3": 14.0}, "guest_to_neighbours_A": {"Mo": [2.46, 2.64, 2.64, 2.78], "Ta": [2.49, 2.74], "Si": [2.6, 2.64, 2.83, 2.89]}, "guest_Voronoi_volume_A3": 14.3, "largest_move_of_the_host_A": 0.11, "guest_Bader_charge_e": -1.04, "segregation_energy_eV": -0.94}}, {"form": "in place of Si, 1.1 Å from the plane (the roomiest site)", "such_places_per_nm2": 3.77, "r²SCAN": {"site_without_the_guest": {"neighbours": "4 Si at a mean 2.62 Å, 4 Mo at a mean 2.61 Å and 2 Ta at a mean 2.73 Å", "Voronoi_volume_A3": 14.0}, "guest_to_neighbours_A": {"Mo": [2.54, 2.58, 2.59, 2.79], "Si": [2.56, 2.75, 2.82, 2.84], "Ta": [2.59, 2.59]}, "guest_Voronoi_volume_A3": 14.3, "largest_move_of_the_host_A": 0.12, "guest_Bader_charge_e": -1.04, "segregation_energy_eV": -0.86}}, {"form": "in place of Si, 3.4 Å from the plane", "such_places_per_nm2": 3.77, "r²SCAN": {"site_without_the_guest": {"neighbours": "5 Mo at a mean 2.60 Å and 8 Si at a mean 2.82 Å", "Voronoi_volume_A3": 13.3}, "guest_to_neighbours_A": {"Mo": [2.43, 2.52, 2.53, 2.57, 2.63], "Si": [2.64, 2.69, 2.7, 2.72, 2.76, 3.19, 3.21, 3.22]}, "guest_Voronoi_volume_A3": 13.4, "largest_move_of_the_host_A": 0.1, "guest_Bader_charge_e": -0.9, "segregation_energy_eV": -0.65}}, {"form": "in place of Si, 3.4 Å from the plane (the tightest site)", "such_places_per_nm2": 3.77, "r²SCAN": {"site_without_the_guest": {"neighbours": "5 Mo at a mean 2.60 Å and 8 Si at a mean 2.83 Å", "Voronoi_volume_A3": 13.3}, "guest_to_neighbours_A": {"Mo": [2.43, 2.54, 2.54, 2.55, 2.63], "Si": [2.64, 2.7, 2.72, 2.73, 2.79, 3.2, 3.21, 3.24]}, "guest_Voronoi_volume_A3": 13.6, "largest_move_of_the_host_A": 0.14, "guest_Bader_charge_e": -0.91, "segregation_energy_eV": -0.64}}, {"form": "in place of Si, 3.4 Å from the plane", "such_places_per_nm2": 3.77, "r²SCAN": {"site_without_the_guest": {"neighbours": "5 Mo at a mean 2.60 Å and 9 Si at a mean 2.89 Å", "Voronoi_volume_A3": 13.4}, "guest_to_neighbours_A": {"Mo": [2.48, 2.52, 2.54, 2.57, 2.64], "Si": [2.64, 2.71, 2.71, 2.73, 2.84, 3.22, 3.24, 3.25, 3.25]}, "guest_Voronoi_volume_A3": 13.7, "largest_move_of_the_host_A": 0.13, "guest_Bader_charge_e": -0.9, "segregation_energy_eV": -0.55}}], "lowest_form": {"segregation_energy_eV": {"r²SCAN": -1.07, "PBEsol": -0.99, "RPBE": -0.99}, "agreement": "The methods agree on the sign. In r²SCAN, PBEsol and RPBE the interface binds the guest. They span 0.08 eV, or 7% of the largest."}, "cohesion": {"method": "The cell is parted between its two materials by 13 Å of vacuum, with a dipole correction, and relaxed. The change in the work of separation is the guest's energy on the faces less that in its lowest form at the interface (Rice and Wang's measure), so a positive one strengthens it and a negative one embrittles it. This is ideal brittle parting, with no plasticity, and it matters only as far as the guest gathers there. r²SCAN relaxed 3 forms on the faces, all but one from the potential. The two materials stay joined at the cell's second interface.", "lab_check": "This sort missed its lab check, of the sign of a guest's effect on adhesion. With the guest in the lowest form that counted on either face, r²SCAN (in some cases r²SCAN+rVV10) had the right sign in 12 of 13 cases where it lowers a measured adhesion, and in 6 of 11 where it raises one (3 of 11 before we found values on oxides' faces unsound, and stopped counting them). With the guest kept on the wire's face those were 9 of 13 and 9 of 11. Most of the measurements are loose, and a bare face can be far more reactive than a real one.", "with_the_guest_on_the_face_of_the_wire": {"form": "1.2 Å beyond the outermost plane of the face of MoSi2, with one Si site left empty 1.7 Å away", "r²SCAN": {"site_without_the_guest": {"neighbours": "4 Si at a mean 2.61 Å and 4 Mo at a mean 2.61 Å"}, "guest_off_that_site_A": 1.71, "guest_to_neighbours_A": {"Si": [2.11], "Mo": [2.55, 2.58]}, "largest_move_of_the_host_A": 0.24, "guest_Bader_charge_e": -1.2, "change_in_work_function_eV": 0.18, "segregation_energy_eV": -2.65}, "change_in_work_of_separation_eV_per_guest": {"r²SCAN": -1.58, "PBEsol": -1.0, "RPBE": -1.54}, "at_this_coverage": {"r²SCAN": {"J_m2": -0.24, "percent_of_the_clean_work": -5.4}}, "agreement": "The methods agree on the sign. In r²SCAN, PBEsol and RPBE it lowers the work of this parting, which isn't the easiest. They span 0.58 eV, or 37% of the largest."}, "with_the_guest_on_the_face_of_the_other_material": {"form": "1.7 Å beyond the outermost plane of the face of Ta, with one Si site left empty on the other face", "r²SCAN": {"site_without_the_guest": {"neighbours": "5 Si at a mean 2.72 Å and 4 Mo at a mean 2.61 Å"}, "guest_to_neighbours_A": {"Ta": [2.43, 2.43, 2.76, 2.77]}, "largest_move_of_the_host_A": 0.13, "guest_Bader_charge_e": -1.11, "change_in_work_function_eV": 0.02, "segregation_energy_eV": -4.23}, "change_in_work_of_separation_eV_per_guest": {"r²SCAN": -3.16, "PBEsol": -2.38, "RPBE": -2.98}, "at_this_coverage": {"r²SCAN": {"J_m2": -0.48, "percent_of_the_clean_work": -10.9}}, "agreement": "The methods agree on the sign. In r²SCAN, PBEsol and RPBE it lowers the work of separation of the interface. They span 0.78 eV, or 25% of the largest."}, "notes_on_the_results": {"doubts": ["The clean MoSi2 parts more easily within itself, so this isn't where the joint would break, and its own atoms may also gain by staying on the other face."]}}, "structure": {"about": "The lowest form at the interface, relaxed in r²SCAN, in Å, from the guest outwards. The interface is normal to z.", "cell": [[-4.539, 7.837, 0.0], [-9.013, -7.837, 0.0], [0.0, 0.0, 23.066]], "atoms": "S 0.00 0.00 0.00; Mo 2.17 -1.24 -0.23; Ta -1.16 0.73 2.12; Si -0.09 -2.53 -0.12; Mo -2.28 -1.13 -0.21; Mo -0.06 2.60 -0.22; Ta 1.42 -0.31 2.22; Si 2.33 1.29 -0.03; Mo 1.08 0.72 -2.39; Si -1.21 -0.57 -2.48; Si -2.41 1.51 -0.13; Si 1.08 -1.88 -2.41; Si -1.20 2.05 -2.41; Ta -1.48 -2.17 2.21; Ta 1.76 2.51 2.21; Ta 1.09 -3.17 2.15; Mo -1.19 -3.15 -2.39; Si 3.33 -0.59 -2.38; Si 1.07 3.33 -2.38; Mo -3.46 0.76 -2.40; Ta -0.87 3.60 2.18; Si -2.36 -3.67 -0.03; Si 4.47 0.04 -0.09; Si 2.24 -3.88 -0.12; Si 2.20 3.96 -0.09; Si 3.34 2.03 -2.36; Si -3.45 -1.85 -2.37; Si -4.62 0.22 -0.04; Si -0.04 0.10 -4.66; Ta -3.75 1.76 2.20; Ta -4.09 -1.05 2.20; Ta -0.04 -1.23 4.60; Ta 4.02 -1.41 2.19; Ta 0.25 1.58 4.56; Ta 4.31 1.32 2.28; Mo -0.07 -5.09 -0.22; Si -0.03 5.15 -0.04; Si -4.57 -2.47 -0.09; Si 1.08 -4.48 -2.40; Mo 4.47 2.71 -0.15; Ta -2.61 -0.11 4.57; Mo 2.21 -1.22 -4.65; Si -0.06 -2.53 -4.65; Si 2.19 1.39 -4.63; Mo -2.32 -1.22 -4.66; Mo -1.19 4.64 -2.39; Mo -0.06 2.70 -4.65; Si -2.34 1.39 -4.65; Ta 2.85 0.47 4.62; Ta 2.53 -2.33 4.57; Ta -1.83 -4.96 2.20; Ta -2.31 2.69 4.59; Ta 2.02 5.24 2.28; Mo 5.58 0.74 -2.36; Ta -0.34 -4.03 4.57; Si -3.44 -4.46 -2.37; Mo 3.32 4.66 -2.35; Ta -2.93 -2.92 4.62; Si -5.72 -0.55 -2.36; Ta -4.37 -3.77 2.29; Si -1.18 -5.77 -2.39; Ta 0.58 4.38 4.61; Si 2.23 -3.82 -4.65; Si -2.30 -3.82 -4.65; Si 4.47 0.09 -4.64; Ta 3.16 3.26 4.61; Si 1.06 5.94 -2.36; Si 2.20 4.01 -4.64; Si -4.57 0.09 -4.65; Si -2.31 -6.41 -0.10; Mo -0.05 -5.14 -4.65; Mo 2.18 6.61 -0.15; Mo 4.45 2.70 -4.64; Si -4.58 -2.53 -4.64; Ta -5.20 1.00 4.62; Mo 1.08 0.74 -6.90; Si -1.20 -0.57 -6.91; Ta -1.18 0.74 6.91; Si -0.08 5.30 -4.64; Ta 1.39 -0.37 6.94; Ta 5.43 -0.66 4.61; Si 1.09 -1.87 -6.91; Si -1.18 2.05 -6.91; Ta -1.48 -2.07 6.94; Ta -5.52 -1.79 4.61; Ta 1.70 2.43 6.90; Ta 1.09 -3.18 6.91; Mo -1.18 -3.18 -6.91; Si 3.33 -0.57 -6.91; Si 1.06 3.35 -6.91; Mo -3.45 0.74 -6.90; Ta -0.88 3.55 6.93; Si 3.34 2.05 -6.91; Si -3.44 -1.87 -6.92; Ta -3.24 -5.70 4.61; Ta -4.07 -0.95 6.90; Ta -3.75 1.85 6.94; Ta 3.98 -1.49 6.90; Ta 4.29 1.30 6.91; Si -2.32 -6.45 -4.64; Ta -2.10 -7.69 2.28; Si 1.07 -4.49 -6.91; Mo 2.18 6.62 -4.64; Mo -1.19 4.66 -6.90; Ta -1.80 -4.87 6.90; Ta 2.02 5.22 6.91; Mo 5.59 0.74 -6.91; Si -3.45 -4.49 -6.91; Mo 3.32 4.66 -6.91; Si -5.72 -0.58 -6.91; Ta -4.38 -3.74 6.91; Si -1.16 -5.79 -6.91; Si -0.05 0.09 -9.16; Si 1.07 5.97 -6.91; Ta -0.05 -1.22 9.35; Ta 0.25 1.66 9.33; Si -0.05 -2.53 -9.16; Mo 2.22 -1.24 -9.16; Mo -2.32 -1.20 -9.16; Si 2.21 1.37 -9.17; Mo -0.05 2.68 -9.16; Si -2.32 1.39 -9.16; Ta -2.61 -0.19 9.33; Ta 2.87 0.56 9.31; Ta 2.52 -2.26 9.33; Ta -2.32 2.70 9.35; Si 2.22 -3.83 -9.16; Ta -0.34 -4.11 9.33; Si -2.31 -3.81 -9.17; Si 4.47 0.07 -9.19; Ta -2.97 -3.00 9.31; Si -4.58 0.11 -9.17; Si 2.20 3.99 -9.19; Ta 3.15 3.29 9.24; Ta 0.60 4.48 9.31; Mo -0.05 -5.12 -9.16; Ta -2.11 -7.66 6.91; Mo 4.46 2.70 -9.20; Si -4.58 -2.51 -9.20; Si -0.06 5.29 -9.17; Ta -5.24 0.91 9.31; Ta 5.42 -0.63 9.24; Ta -5.52 -1.81 9.24; Ta -3.25 -5.73 9.24; Mo 1.10 0.68 -11.35; Si -2.31 -6.43 -9.19; Si -1.21 -0.50 -11.43; Mo 2.19 6.62 -9.19; Si 1.11 -1.95 -11.43; Si -1.16 1.97 -11.43; Mo -1.20 -3.12 -11.35; Mo -3.47 0.80 -11.35; Si 1.12 3.20 -11.51; Si 3.39 -0.72 -11.51; Si 3.35 2.00 -11.45; Si -3.49 -1.73 -11.51; Mo -1.17 4.60 -11.35; Si 1.06 -4.42 -11.43; Mo 5.59 0.74 -11.41; Si -3.44 -4.45 -11.45; Mo 3.32 4.66 -11.41; Si -5.71 -0.53 -11.45; Si -1.22 -5.65 -11.51; Si 1.08 5.92 -11.45"}, "run_times": ["relaxations with the learned potential PET-MAD, which propose the guest's sites, 3 runs (81 to 164 atoms): 40 to 236 s each on 16 vCPUs (AMD EPYC, Intel Xeon).", "r²SCAN relaxation, 15 runs (81 to 164 atoms): 43 to 1,757 s each on 8 vCPUs (AMD EPYC, Intel Xeon).", "r²SCAN single point, with a search for lower electronic states, in the DFT code, 4 runs (81 atoms): 231 to 327 s each on 8 vCPUs (AMD EPYC).", "PBEsol stresses of the perfect crystal, for its lattice, in the DFT code (3 atoms): 20 s on 16 vCPUs (AMD EPYC).", "PBEsol single point, with a search for lower electronic states, in the DFT code, 4 runs (81 atoms): 78 to 132 s each on 8 vCPUs (AMD EPYC).", "RPBE stresses of the perfect crystal, for its lattice, in the DFT code (3 atoms): 19 s on 16 vCPUs (AMD EPYC).", "RPBE single point, with a search for lower electronic states, in the DFT code, 4 runs (81 atoms): 99 to 123 s each on 8 vCPUs (AMD EPYC).", "r²SCAN single point, with a search for lower electronic states, in the DFT code, 2 runs (164 atoms): 55 to 122 s each on one H200.", "r²SCAN single point, with a search for lower electronic states, in the DFT code, 6 runs (164 atoms): 1,076 to 3,048 s each on 16 vCPUs (AMD EPYC, Intel Xeon).", "PBEsol single point, with a search for lower electronic states, in the DFT code, 5 runs (164 to 432 atoms): 21 to 35 s each on one H100.", "PBEsol single point, with a search for lower electronic states, in the DFT code, 2 runs (164 atoms): 21 to 28 s each on one H200.", "RPBE single point, with a search for lower electronic states, in the DFT code, 5 runs (164 to 432 atoms): 19 to 32 s each on one H100.", "RPBE single point, with a search for lower electronic states, in the DFT code, 2 runs (164 atoms): 22 to 31 s each on one H200.", "r²SCAN relaxation, 2 runs (164 to 432 atoms): 15 to 24 s each on one H100.", "r²SCAN single point, with a search for lower electronic states, in the DFT code, 4 runs (164 to 432 atoms): 57 to 97 s each on one H100.", "rev-vdW-DF2 stresses of the perfect crystal, for its lattice, in the DFT code (3 atoms): 36 s on 16 vCPUs (Intel Xeon).", "rev-vdW-DF2 single point, with a search for lower electronic states, in the DFT code, 2 runs (81 atoms): 99 to 112 s each on 8 vCPUs (AMD EPYC).", "rev-vdW-DF2 single point, with a search for lower electronic states, in the DFT code, 2 runs (432 atoms): 23 to 34 s each on one H100."]}